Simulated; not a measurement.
{"formula": "CoGaCrO4", "space_group": "P4_122", "property": "electronic permittivity and Born charges", "method": {"name": "HSE06 perturbation theory, with the ions held, on the structure from r²SCAN+U (U = 2.3 eV on Co and 1 eV on Cr), in its magnetic order", "program": "dft", "known_error": "In our tests of HSE06 on 15 magnetic insulators, beside four in which it gave no value or didn't finish, the electronic permittivity was typically 6% from the measured one, and no crystal's mean error was much over 10%, except in two compounds of Eu, whose values were 20 and 51% too high."}, "notes": ["The indices and the reflectance, at normal incidence, hold well below the gap and above the vibrations, and the polarisability is by Clausius and Mossotti's relation. A single permittivity is a mean over directions, and the single index and the reflectance follow from the mean electronic permittivity. The principal indices are listed lowest first, and the birefringence is their spread.", "Tensors have x along a and y in the plane of a and b, and a Born tensor is that of the atom at its site's listed position, with a row for each direction of the field. An element's sites are numbered in the structure's order.", "The structure's stability wasn't tested in HSE06.", "The remaining notes are on the crystal's structure and ground state.", "In our tests on oxides, the gap in r²SCAN with a U missed measured ones by 0.5 eV on average, and was about as often too wide as too narrow.", "r²SCAN+U can choose the wrong magnetic order, or give one to a crystal that really has none."], "structure": {"cell": {"a": 5.915, "c": 8.361}, "sites": [["Co", "4c", 0.2515, 0.2515, 0.375], ["Ga", "4a", 0, 0.2482, 0], ["Cr", "4b", 0.5, 0.2484, 0], ["O", "8d", 0.0223, 0.2488, 0.7625], ["O", "8d", 0.249, 0.4741, 0.9883]], "relaxed_in": "r²SCAN+U (U = 2.3 eV on Co and 1 eV on Cr)", "starting_structure": "a calculated one from the Open Quantum Materials Database"}, "values": {"electronic_permittivity": 4.23, "refractive_index": 2.06, "principal_refractive_indices": [2.055, 2.055, 2.061], "birefringence": 0.006, "reflectance_below_the_gap": 0.12, "electronic_polarisability_Å3_per_formula_unit": 9.05, "electronic_permittivity_tensor": [[4.22, 0, 0], [0, 4.22, 0], [0, 0, 4.25]], "born_charges_e": [{"site": "Co", "mean": 2.3, "tensor": [[2.3, 0.01, 0.07], [0.01, 2.3, -0.07], [-0.03, 0.03, 2.3]]}, {"site": "Ga", "mean": 3.22, "tensor": [[3.69, 0, -0.48], [0, 2.79, 0], [-0.44, 0, 3.19]]}, {"site": "Cr", "mean": 3.03, "tensor": [[3.31, 0, 0.56], [0, 2.7, 0], [0.61, 0, 3.09]]}, {"site": "O1", "mean": -2.16, "tensor": [[-2.4, -0.16, -0.21], [-0.19, -2.08, 0], [-0.17, 0.06, -2.01]]}, {"site": "O2", "mean": -2.11, "tensor": [[-1.98, 0.2, 0.02], [0.18, -2.08, -0.09], [-0.03, -0.12, -2.28]]}]}, "ground_state": {"method": "r²SCAN+U", "program": "dft", "energy_above_hull_meV_per_atom": 2, "magnetic_order": "ferrimagnetic"}, "run_times": {"this_property": ["HSE06 single point (28 atoms, 8 k-points, spin-polarised): 2.2 min on 16 vCPUs (AMD EPYC).", "HSE06 DFPT permittivity and Born charges with their ground state (28 atoms, 8 k-points, further k-points of its own for the field's response, spin-polarised): 5.8 min on 16 vCPUs (AMD EPYC).", "Together these used 2.2 vCPU-hours."]}}